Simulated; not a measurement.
{"formula": "ZrVO4", "space_group": "I4_1/a", "property": "dielectric response", "method": {"name": "r²SCAN+U (U = 1 eV on V) finite displacements for the vibrations and the Born charges, by forces and Berry phases, and HSE06 perturbation theory for the electronic permittivity, at 0 K, in its magnetic order", "program": "dft", "known_error": "In our tests of this method on magnetic insulators in which HSE06 gave a value, most of them with a U, the electronic permittivity was typically 5% from the measured one (12 crystals, whose mean errors reached 10%), and the static one typically 7% (15, many measured at room temperature, whose mean errors reached 21%)."}, "notes": ["Perturbation theory here doesn't take r²SCAN with spin, so the electronic permittivity is HSE06's, on the same structure.", "The indices and the reflectance, at normal incidence, hold well below the gap and above the vibrations, and the polarisability is by Clausius and Mossotti's relation. A single permittivity is a mean over directions, and the single index and the reflectance follow from the mean electronic permittivity. The principal indices are listed lowest first, and the birefringence is their spread.", "Tensors have x along a and y in the plane of a and b, and a Born tensor is that of the atom at its site's listed position, with a row for each direction of the field.", "The listed frequencies are harmonic, at Γ and transverse, with each degenerate set given once. Stability away from Γ wasn't calculated.", "The remaining notes are on the crystal's structure and ground state.", "r²SCAN+U can choose the wrong magnetic order, or give one to a crystal that really has none.", "A U can give moments to a compound with one d electron that really has none, as it does the metal SrVO₃, and VO₂, whose ions really pair."], "caution": "Some of these results are doubtful; see the notes after them.", "values": {"static_permittivity": 33.6, "electronic_permittivity": 5.4, "ionic_permittivity": 28.2, "refractive_index": 2.32, "principal_refractive_indices": [2.245, 2.364, 2.364], "birefringence": 0.119, "reflectance_below_the_gap": 0.159, "electronic_polarisability_Å3_per_formula_unit": 9.09, "static_permittivity_tensor": [[25.8, 0, 0], [0, 25.8, 0], [0, 0, 49.2]], "electronic_permittivity_tensor": [[5.59, 0, 0], [0, 5.59, 0], [0, 0, 5.04]], "born_charges_e": [{"site": "Zr", "mean": 5.75, "tensor": [[6.08, 0.11, 0], [-0.11, 6.08, 0], [0, 0, 5.09]]}, {"site": "V", "mean": 5.02, "tensor": [[5.13, -0.13, 0], [0.13, 5.13, 0], [0, 0, 4.81]]}, {"site": "O", "mean": -2.69, "tensor": [[-2.61, -1.12, -0.04], [-1.13, -3.0, 0.66], [0.23, 0.88, -2.47]]}], "infrared_active_frequencies_cm-1": [77, 166, 266, 277, 407, 439, 563, 610], "permittivity_that_each_adds": [10.4, 5.74, 2.43, 2.86, 2.51, 1.61, 0.29, 2.36], "other_optical_frequencies_cm-1": [101, 169, 238, 242, 245, 319, 337, 361, 388, 459, 517, 618, 671, 708, 726, 783], "highest_polar_longitudinal_frequency_cm-1": 856}, "structure": {"origin_choice": 2, "cell": {"a": 4.93, "c": 10.532}, "sites": [["Zr", "4a", 0, 0.25, 0.125], ["V", "4b", 0, 0.25, 0.625], ["O", "16f", 0.1773, 0.0194, 0.2927]], "relaxed_in": "r²SCAN+U (U = 1 eV on V)", "starting_structure": "a calculated one from the Alexandria database"}, "ground_state": {"method": "r²SCAN+U", "program": "dft", "energy_above_hull_meV_per_atom": 29, "magnetic_order": "ferromagnetic", "kind_of_order_is_decided_in_this_method": false}, "notes_on_the_results": {"notes": ["Of the 28.2 that the ions add to the mean permittivity, 10.4 comes from the vibration at 77 cm⁻¹ (kinetic energy 53% V and 39% O), 5.74 from that at 166 cm⁻¹ (88% O) and 2.86 from that at 277 cm⁻¹ (45% Zr, 30% V and 25% O). The polar vibrations' mean frequency, weighted by what each adds and taken over inverse squares, is 117 cm⁻¹.", "The lowest optical vibration's kinetic energy is 53% V and 39% O, and the highest one's 100% O.", "Where the gap without exact exchange is narrow or closed, as it is here, HSE06's electronic permittivity can be far off.", "The structure's symmetry forbids piezoelectricity.", "For comparison, the crystal was relaxed again and calculated wholly in PBEsol, with a U of 2.4 eV on V. Its volume there is 1.2% smaller. Its gap on the k-mesh is then 0.62 eV. That gives a mean electronic permittivity of 6.87 and a static one of 57.2, with the lowest vibration at 48 cm⁻¹. That relaxation, and any run in PBEsol with phonons or Berry phases, count in this record's times, but not in its values.", "The remaining notes are on the crystal's structure and ground state.", "Another structure of this formula, one from Alexandria in space group P2/c, lies 23 meV per atom below the crystal.", "The magnetic order is undecided, since the lowest states are too close to rank with confidence.", "The gap depends on the order: in r²SCAN+U and on the same k-points, another state, with opposed spins and no net moment, has a gap that is 0.26 eV wider."]}, "run_times": {"this_property": ["r²SCAN+U finite-difference Γ-point phonons with their ground state (12 atoms, 288 k-points, spin-polarised): 3.0 min on 16 vCPUs (AMD EPYC).", "r²SCAN+U single point with Berry-phase polarisation, 11 runs (12 atoms, 8×8×8 k-mesh, spin-polarised): 10 to 53 s each on 16 vCPUs (AMD EPYC), summing to 7.2 min.", "HSE06 single point (12 atoms, 75 k-points, spin-polarised): 71 s on 16 vCPUs (AMD EPYC).", "HSE06 DFPT permittivity and Born charges with their ground state (12 atoms, 75 k-points, further k-points of its own for the field's response, spin-polarised): 2.2 min on 32 vCPUs (AMD EPYC).", "PBEsol+U single point, 5 runs (12 atoms, spin-polarised): from 5 s (36 k-points, light settings) to 12 s (288 k-points) on 4 vCPUs (AMD EPYC), summing to 38 s.", "PBEsol+U search for the lowest filling of the orbitals, 2 runs (12 atoms, 3×3×3 k-mesh, spin-polarised, light settings): 4 to 17 s each on 4 vCPUs (AMD EPYC).", "PBEsol+U relaxation (12 atoms, 144 k-points, spin-polarised, 6 steps): 9 s on 16 vCPUs (AMD EPYC).", "PBEsol+U single point with band energies (12 atoms, 288 k-points, bands at 144 k-points, spin-polarised): 14 s on 16 vCPUs (AMD EPYC).", "PBEsol+U single point with band energies (12 atoms, 288 k-points, bands at 3 k-points, spin-polarised): 12 s on 4 vCPUs (AMD EPYC).", "PBEsol+U DFPT Γ-point phonons, permittivity and Born charges with their ground state (12 atoms, 288 k-points, further k-points of its own for the field's response, spin-polarised): 84 s on 16 vCPUs (AMD EPYC).", "PBEsol+U DFPT Γ-point phonons with their ground state (12 atoms, 1,152 k-points, spin-polarised): 3.0 min on 16 vCPUs (AMD EPYC).", "Together these used 5.6 vCPU-hours."]}}